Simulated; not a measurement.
{"material": "P6/mmm LaGa₂(10-11) on P6₃/mmc PtSb(10-10)", "family": "joints between two conductors", "design": {"substrate": "PtSb", "film": "LaGa2", "fit": 1}, "method": "One abrupt interface between two stoichiometric slabs in vacuum, at 0 K, with the film strained to the substrate. Indices are on the axes of each space group's standard setting. Each crystal was relaxed beforehand in r²SCAN+rVV10 in VASP. The learned potential PET-MAD ranked its faces and endings, and with D3 chose the arrangement, and but for magnetic metals and some other magnets set the film's thinning and inner displacements and each slab's far face, which DFT holds as they are. r²SCAN+rVV10 in our DFT code (PAW, 480 eV, dipole correction) relaxed up to 6 Å on each side of the interface, and the same atoms of each slab alone, for up to three pairs of endings. The values are those of the pair with the highest work of separation less the cost of its two cuts, which is the potential's less what the bare slabs gain in DFT.", "check_against_measurements": {"summary": "The works were compared with published values for 30 pairs. The 6 pairs of solid elements, whose values rest on estimated surface energies, were 0.27 J/m² off (root mean square), but the 24 of a metal on a carbide, nitride or boride, mostly measured as liquid drops and then raised by 28% (the median by which the solid metals' calculated surface energies exceed their liquids' measured surface tensions), were 1.3 J/m² too high on average, and their differences hardly beat predicting none (1.15 against 1.26 J/m²). The work functions of 41 faces, nearly all of elements, were 0.31 eV off, and 0.11 eV too low on average. Works between other compounds, and the distance, are unchecked. About a fifth of the library was added after this comparison: most of its magnets, ordered alloys and semimetals, every crystal of over 24 atoms, and those with Pr, Nd or a noble gas.", "properties": {"work of separation": {"bar": "missed, with an error in a change of 1.18 J/m², against a bar of 0.45 and 1.44 for predicting no change", "least_change_taken_as_resolved": "1.45 J/m²"}, "contact potential": {"bar": "missed, with an error in a change of 0.41 eV, against a bar of 0.30 and 0.82 for predicting no change", "least_change_taken_as_resolved": "0.45 eV"}}}, "warnings": ["Nothing tests how far the two crystals would react in time, or whether this interface could be grown. Other faces, endings or oxygen contents can give very different values."], "caution": "Some of these results are doubtful; see the notes after them.", "substrate": {"formula": "PtSb", "space_group": "P6_3/mmc", "lattice_lengths_A": [4.16, 4.16, 5.52], "face": "(10-10)", "cells_in_the_ending": 1, "outer_planes_before_relaxing": "Sb, Pt₂ at 1.2 Å, Sb at 2.4 Å", "on_the_relaxed_bare_face": "each element's outermost atom lies at a depth of 0.0 Å for Sb and 1.2 Å for Pt", "bare_work_function_eV": 4.64}, "film": {"formula": "LaGa2", "space_group": "P6/mmm", "lattice_lengths_A": [4.283, 4.283, 4.457], "face": "(10-11)", "cells_in_the_ending": 1, "outer_planes_before_relaxing": "Ga, La at 0.5 Å, Ga at 1.0 Å, Ga at 2.9 Å", "on_the_relaxed_bare_face": "each element's outermost atom lies at a depth of 0.0 Å for Ga and 0.2 Å for La", "note": "The lattice lengths are the unstrained crystal's, and the bare levels the strained film's.", "bare_work_function_eV": 3.63}, "fit": "2 cells of LaGa₂(10-11) on 2 of PtSb(10-10), with [1-210] along [1-210], in 45.9 Å² and 62 atoms; the film is strained by −2.9% and −4.8% in the plane and +2.9% along its normal", "values": {"work_of_separation_J_per_m2": 1.79, "shortest_distance_across_A": 2.57, "contact_potential_eV": -1.01}, "standard_errors": {}, "definitions": {"work_of_separation_J_per_m2": "The energy to part the interface into two relaxed slabs, with the film still strained.", "shortest_distance_across_A": "The shortest distance between an atom of the substrate and one of the film.", "contact_potential_eV": "The film's work function less the substrate's, on the bare faces that join."}, "search": ["the learned potential PET-MAD, with D3's dispersion, relaxed 32 placings, and has a work of separation of 1.99 J/m² for this one", "PtSb ends, before relaxing and in one cell of its face, in Sb, Pt₂ at 1.2 Å, Sb at 2.4 Å", "LaGa₂ ends, before relaxing and in one cell of its face, in Ga, La at 0.5 Å, Ga at 1.0 Å, Ga at 2.9 Å"], "other_endings": [], "bonding": "shortest distance across 2.57 Å (Ga–Pt, the film's atom first); contacts within 1.17 times their covalent radii and 0.7 Å of both atoms' shortest: Ga–Pt 2.2 per nm² at 2.57 Å, Ga–Sb 4.4 per nm² at 2.66–2.76 Å, La–Pt 10.9 per nm² at 2.95–3.44 Å, La–Sb 2.2 per nm² at 3.23 Å", "structure": {"cell_A": [[4.16, 0.0, 0.0], [0.0, 11.041, 0.0], [0.0, 0.0, 40.32]], "symbols": "Sb Pt Pt Sb Sb Pt Pt Sb Sb Pt Pt Sb Sb Pt Pt Sb Sb Pt Pt Sb Sb Pt Pt Sb Sb Pt Pt Sb Sb Pt Pt Sb Ga La Ga Ga La Ga Ga La Ga Ga La Ga Ga La Ga Ga La Ga Ga La Ga Ga La Ga Ga La Ga Ga La Ga", "substrate_atoms": 32, "positions_from_the_learned_potential_A": [[0.0, 1.38, 6.62], [2.07, 0.01, 7.83], [2.08, 2.75, 7.83], [4.16, 4.14, 8.87], [2.08, 1.38, 10.16], [4.16, 11.04, 11.32], [4.16, 2.76, 11.32], [2.08, 4.14, 12.51], [0.0, 1.38, 13.71], [2.1, 11.04, 14.81], [2.06, 2.78, 14.88], [4.14, 4.22, 16.07], [2.16, 1.31, 17.2], [0.16, 10.96, 18.36], [0.04, 2.66, 18.33], [2.1, 3.86, 19.5], [0.0, 6.9, 6.62], [2.07, 5.53, 7.83], [2.08, 8.27, 7.83], [4.16, 9.66, 8.87], [2.08, 6.9, 10.16], [4.16, 5.52, 11.32], [4.16, 8.28, 11.32], [2.08, 9.66, 12.51], [0.0, 6.9, 13.71], [2.06, 5.53, 14.89], [2.09, 8.27, 15.01], [0.02, 9.65, 16.05], [2.0, 6.93, 17.45], [4.07, 5.56, 18.47], [0.35, 8.1, 19.49], [2.27, 9.94, 19.71], [2.23, 9.31, 33.7], [0.15, 0.41, 33.47], [0.15, 8.34, 32.83], [2.23, 0.95, 31.15], [2.24, 8.94, 30.43], [0.15, 0.35, 29.99], [0.15, 9.71, 28.17], [2.23, 1.11, 27.62], [2.23, 9.07, 27.07], [0.15, 1.91, 25.14], [0.16, 9.89, 24.79], [2.23, 1.31, 23.85], [2.23, 10.18, 22.45], [0.15, 1.32, 21.19], [0.16, 8.81, 21.96], [0.15, 3.79, 33.7], [2.23, 5.94, 33.47], [2.23, 2.82, 32.83], [0.15, 6.48, 31.15], [0.16, 3.42, 30.43], [2.23, 5.88, 29.99], [2.23, 4.19, 28.17], [0.15, 6.63, 27.62], [0.15, 3.55, 27.07], [2.23, 7.38, 25.25], [2.23, 4.41, 24.96], [0.15, 6.83, 23.91], [0.15, 4.55, 22.72], [2.27, 6.61, 21.15], [2.23, 3.38, 22.12]], "relaxed_positions_A": [[0.0, 1.38, 6.62], [2.07, 0.01, 7.83], [2.08, 2.75, 7.83], [4.16, 4.14, 8.87], [2.08, 1.38, 10.16], [4.16, 11.04, 11.32], [4.16, 2.76, 11.32], [2.08, 4.14, 12.51], [0.0, 1.38, 13.71], [2.09, 11.04, 14.82], [2.06, 2.78, 14.92], [4.15, 4.24, 16.08], [2.17, 1.32, 17.24], [0.16, 10.99, 18.39], [0.06, 2.7, 18.36], [2.09, 3.94, 19.51], [0.0, 6.9, 6.62], [2.07, 5.53, 7.83], [2.08, 8.27, 7.83], [4.16, 9.66, 8.87], [2.08, 6.9, 10.16], [4.16, 5.52, 11.32], [4.16, 8.28, 11.32], [2.08, 9.66, 12.51], [0.0, 6.9, 13.71], [2.08, 5.53, 14.87], [2.07, 8.26, 15.02], [-0.0, 9.65, 16.09], [1.96, 6.96, 17.45], [4.03, 5.62, 18.44], [0.41, 8.13, 19.48], [2.28, 10.0, 19.74], [2.26, 9.19, 33.76], [0.18, 0.29, 33.53], [0.18, 8.22, 32.89], [2.26, 0.83, 31.21], [2.27, 8.82, 30.49], [0.18, 0.23, 30.04], [0.18, 9.59, 28.23], [2.26, 0.99, 27.68], [2.26, 8.95, 27.13], [0.18, 1.72, 25.31], [0.18, 9.78, 24.82], [2.26, 1.2, 24.01], [2.26, 10.19, 22.49], [0.17, 1.38, 21.29], [0.19, 8.85, 21.94], [0.18, 3.67, 33.76], [2.26, 5.81, 33.53], [2.26, 2.7, 32.89], [0.18, 6.35, 31.21], [0.19, 3.3, 30.49], [2.26, 5.75, 30.04], [2.26, 4.07, 28.23], [0.18, 6.51, 27.68], [0.18, 3.43, 27.13], [2.26, 7.27, 25.31], [2.26, 4.3, 24.97], [0.18, 6.73, 23.97], [0.19, 4.58, 22.67], [2.31, 6.68, 21.21], [2.26, 3.41, 22.11]], "largest_force_eV_per_A": 0.033}, "notes_on_the_results": {"warnings": ["The joined cell has rearranged, moving an atom of Ga in LaGa₂ by 1.3 Å, and another search could end elsewhere."]}, "run_times": ["structure search with the learned potential PET-MAD and D3 (62 atoms): 149 s on 16 vCPUs (AMD EPYC).", "r²SCAN+rVV10 relaxation of a slab in our DFT code, 3 runs (30 to 62 atoms): 55 to 229 s each on 16 vCPUs (Intel Xeon).", "r²SCAN+rVV10 single point of a slab in our DFT code, 3 runs (30 to 62 atoms): 41 to 202 s each on 16 vCPUs (Intel Xeon)."]}